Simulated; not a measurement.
{"formula": "Sr4Al6O12Se", "space_group": "I-43m", "property": "lattice thermal conductivity", "of": {"temperature_K": 600}, "method": {"name": "the phonons' Boltzmann equation with three-phonon, four-phonon and isotope scattering, and wave-like tunnelling between branches, on forces from r²SCAN", "program": "The DFT code, phono3py 4.13 and FourPhonon 1.3, with our own scripts for the force constants", "known_error": "In our tests near 300 K, some in PBEsol, crystals that were too anharmonic for this method or had imaginary modes came out at 0.3 to 4 times the measured value."}, "notes": ["The crystal is taken as perfectly ordered, and any mixing of its elements on one kind of site, as in a solid solution, would usually lower the conductivity, and greatly if their masses differ widely.", "Wavevectors q are in the reciprocal axes of the conventional cell.", "The remaining notes are on the crystal's structure and ground state.", "The gap in r²SCAN is typically 20 to 30% too narrow, by our tests."], "caution": "Some of these results are doubtful; see the notes after them.", "values": {"conductivity_W_per_m_K": null}, "structure": {"cell": {"a": 9.319}, "sites": [["Sr", "8c", 0.1921, 0.1921, 0.1921], ["Al", "12d", 0.25, 0.5, 0], ["O", "24g", 0.1537, 0.1537, 0.453], ["Se", "2a", 0, 0, 0]], "relaxed_in": "r²SCAN", "starting_structure": "a calculated one from the Materials Project"}, "ground_state": {"method": "r²SCAN", "program": "dft", "energy_above_hull_meV_per_atom": 2, "magnetic_order": "none"}, "notes_on_the_results": {"notes": ["The conductivity isn't settled, since at 600 K the calculated widths of its phonons are on average 8.9% of their frequencies, and we trust this perturbation theory only up to 8%. Without four-phonon scattering, whose calculated rates are unsure once they are so high, the mean width would be 5.2%. The fitted force constants give no imaginary phonon.", "The solution itself came to 1.35 W/(m K), as a mean over directions. That and the figures below may be far off, and count as no values. In our tests, crystals that were too anharmonic mostly came out at 0.4 to 0.9 times their measured conductivities, but CuI at 4 times. The force constants were fitted to the forces in 48 randomly displaced supercells, with Born charges found by perturbation theory with r²SCAN.", "The heat capacity is 2.12 MJ/(m³ K). In displacements as large as classical thermal motion's, the cubic forces are 21% of the harmonic ones. The strongest bonds set that figure, which says little of a loosely held atom. Over all the modes, most of which carry little heat, the phonons' widths are on average 8.9% of their frequencies, and would be 5.2% without four-phonon scattering. Four-phonon collisions make 27% of the scattering of those that carry the heat.", "Half of the heat is carried by phonons below 134 cm⁻¹, and nine tenths below 532, in a spectrum that reaches 948 and whose widest gap runs from 720 to 827. Half is carried by free paths of over 1.1 nm, in modes that hold 5.0% of the heat capacity. Half is carried by phonons that are faster than 2.7 km/s, and half by those that live longer than 0.38 ps. These medians follow whichever modes still carry the heat, so more scattering can raise them.", "By frequency, in steps of 100 cm⁻¹ from zero, the shares of the heat are 45, 9, 9, 15, 7 and 11%, with 4% above 600. By branch, counted from the lowest at each wavevector, the first 6 carry 17, 17, 3, 1, 2 and 1%, and the other 63 together 59%.", "These are the 8 modes with the largest shares of the heat on this mesh of 343 wavevectors, each with its number of equivalent wavevectors, its frequency, speed and lifetime, and their joint share: branch 1 at q = (1/7, 1/7, 0), ×12, 20 cm⁻¹, 2.7 km/s, 14 ps, 11.2%; branch 2 at q = (1/7, 1/7, 0), ×12, 26 cm⁻¹, 3.1 km/s, 11 ps, 10.9%; branch 2 at q = (2/7, 1/7, 1/7), ×24, 39 cm⁻¹, 2.7 km/s, 2.6 ps, 2.9%; branch 3 at q = (1/7, 1/7, 0), ×12, 46 cm⁻¹, 5.5 km/s, 0.66 ps, 2.1%; branch 1 at q = (2/7, 1/7, 1/7), ×24, 35 cm⁻¹, 2.0 km/s, 2.5 ps, 1.6%; branch 2 at q = (3/7, 1/7, 0), ×24, 49 cm⁻¹, 2.2 km/s, 1.8 ps, 1.2%; branch 48 at q = (3/7, 2/7, 1/7), ×48, 502 cm⁻¹, 4.3 km/s, 0.24 ps, 1.1%; branch 1 at q = (2/7, 0, 0), ×6, 35 cm⁻¹, 3.0 km/s, 2.4 ps, 0.9%. The modes nearest Γ also stand for the longer waves that the mesh misses, so their shares, and those of the lowest frequencies, depend on the mesh. The four-phonon rates are sampled at random, so the lifetime and share of a mode that is scattered mostly that way can be far off.", "It would be 24% higher without four-phonon scattering, the same with one isotope of each element, and the same by relaxation times. Tunnelling between modes gives 54% of it, or 0.74 W/(m K), which is left out of the shares of the heat above. Our own correction for the longest sound waves, which phono3py's mesh samples poorly, gives 5% of the conductivity. In grains of 100 nm, whose walls scatter every phonon, it is 1.30 W/(m K), or 96% as much. Of the heat in those grains, tunnelling aside, half is carried below 203 cm⁻¹ and nine tenths below 542, and the lowest three branches carry 32%. Tunnelling isn't calculated again for the mean values without four-phonon scattering, with one isotope of each element and in grains, but is held at 0.74 W/(m K).", "By the fitted force constants, the lowest optical mode at Γ is 50 cm⁻¹, with 56% of its kinetic energy on Sr and 34% on O; and the lowest mode of the waves that double the cell, at N, is 31 cm⁻¹, with 48% of its kinetic energy on Sr, 30% on Se and 16% on O. Under 40 cm⁻¹ the fit can be off by tens of cm⁻¹, and can hide a weak instability.", "At 600 K its phonons are strongly damped. Heat then also shifts their frequencies, which is left out, and can change the value by a third or more.", "A separate calculation of its harmonic spectrum, by frozen waves, found no imaginary mode at its own wavevectors."]}, "run_times": {"this_property": ["Drawing of randomly displaced supercells: 2 s on 4 vCPUs (AMD EPYC).", "r²SCAN single point, 27 runs: from 12 s (69 atoms, 2 k-points) to 1.9 min (69 atoms, 4 k-points) on 4 vCPUs, summing to 14 min.", "r²SCAN single point, 24 runs: from 5 s (92 atoms, 2 k-points) to 33 s (115 atoms, 2×2×2 k-mesh) on 16 vCPUs, summing to 5.2 min.", "r²SCAN single point (115 atoms, 4 k-points): 3 s on one H100 GPU.", "r²SCAN DFPT permittivity and Born charges with their ground state (23 atoms, 3×3×3 k-mesh, further k-points of its own for the field's response): 59 s on 4 vCPUs (Intel Xeon Platinum 8488C).", "phono3py and FourPhonon, phonon Boltzmann transport with three-phonon scattering and randomly sampled four-phonon processes, after a fit of force constants to given forces (23 atoms, 343 three-phonon q-points): 1.9 min on 16 vCPUs (AMD EPYC).", "Together these used 2.9 vCPU-hours and 3 s of an H100."]}}